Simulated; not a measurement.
{"formula": "Rb3KLi2Bi2", "space_group": "P3m1", "property": "Bader charges", "method": {"name": "r²SCAN+rVV10, with Bader's analysis of the density", "program": "our DFT code", "known_error": "In our tests on over 100 crystals, our DFT code's and VASP's mean charges of an element differed by 0.01 e in the median, and by about 0.3 e at most, in perchlorates, where our DFT code's match a calculation with all the electrons."}, "notes": ["A Bader charge is not an oxidation state: in a salt it's usually smaller, and in an alloy it also counts how the atoms share the space.", "Our own script averages the atoms' charges, and gives any maximum of the density on a bond between two like atoms of a non-metal or metalloid to those atoms.", "The values leave out spin–orbit coupling.", "The remaining notes are on the crystal's structure and ground state.", "Without spin–orbit coupling, the gap in r²SCAN+rVV10 of a compound of Pb, Bi or Po can be far wider than the real one, as it is in PbTe and Bi₂Te₃.", "With spin–orbit coupling a gap in r²SCAN+rVV10 is usually too narrow, so it needn't be nearer the real one than the gap without."], "structure": {"cell": {"a": 5.44, "c": 11.932}, "sites": [["Rb", "1a", 0, 0, 0], ["Rb", "1a", 0, 0, 0.3288], ["Rb", "1b", "1/3", "2/3", 0.5049], ["K", "1b", "1/3", "2/3", 0.8268], ["Li", "1c", "2/3", "1/3", 0.1635], ["Li", "1c", "2/3", "1/3", 0.6756], ["Bi", "1a", 0, 0, 0.6726], ["Bi", "1b", "1/3", "2/3", 0.1639]], "relaxed_in": "r²SCAN+rVV10", "starting_structure": "a calculated one from the Open Quantum Materials Database"}, "values": {"mean_charges_e": {"Rb": 0.67, "K": 0.71, "Li": 0.86, "Bi": -2.22}, "mean_basin_volumes_Å3": {"Rb": 33.3, "K": 26.1, "Li": 5.6, "Bi": 83.2}}, "ground_state": {"method": "r²SCAN+rVV10", "program": "our DFT code", "energy_above_hull_meV_per_atom": 46, "magnetic_order": "none"}, "run_times": {"this_property": ["Our DFT code, r²SCAN+rVV10 single point with Bader charges (8 atoms, 196 k-points): 30 s on 4 vCPUs (Intel Xeon)."]}}